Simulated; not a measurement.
{"series": "SiIOCH(CH3)2* → SiOCH(CH3)2* + I*, on the clean faces of conductors", "what_changes": "the face", "about": "These values are gathered from the members' own records, and the series may have further members that aren't given here. A pair of members is compared in the methods that have both. The methods disagree on it if two put it in opposite orders, each by more than any stated margin, and it's otherwise too close to tell if one is within that margin. Signs are counted likewise. A percentage is null where the mean size is within the margin. Agreement between methods doesn't show that they're right.", "quantities": [{"quantity": "the reaction's energy, in eV", "methods_and_checks": ["Plane-wave PAW DFT. rev-vdW-DF2 made the structures and vibrations, from starts that learned potentials proposed, and r²SCAN+rVV10, optB88-vdW and RPBE are single points on those structures. optB88-vdW is close kin to rev-vdW-DF2, so their agreement shows little, and RPBE has no dispersion, so it binds large fragments too weakly. A star marks what is adsorbed. Each fragment is alone in its cell on a clean face, where a film that grows is crowded and rough. Energies are electronic, with no zero-point energy unless they say so. Against 9 binding energies of H, O and small molecules on Ru, Rh and Ir, derived from measurements, the mean absolute error was 0.33 eV (29% of the mean size) in rev-vdW-DF2, 0.49 (43%) in r²SCAN+rVV10, 0.33 (29%) in optB88-vdW and 0.29 (25%) in RPBE. In rev-vdW-DF2, all of them were too strong. RPBE's error is mostly that of NH₃ and two alkanes, which it binds too weakly or not at all. In rev-vdW-DF2, 7 differences between them of over 0.2 eV (0.61 on average) were 25% off, and 100% had the right sign. So rev-vdW-DF2 missed our pass mark (0.2 eV and 25%, with differences under 50% off and 85% right in sign). Trends between faces are barely tested. No measured case had a halogen, a precursor or a large ligand, or was on Mo or a compound."], "members": [{"member": "C49-TiSi₂(021)", "rev-vdW-DF2": -0.76, "r²SCAN+rVV10": -0.79, "optB88-vdW": -0.62, "RPBE": -0.67}, {"member": "C54-TiSi₂(111)", "rev-vdW-DF2": 0.0, "r²SCAN+rVV10": 0.06, "optB88-vdW": 0.11, "RPBE": 0.11}, {"member": "C54-TiSi₂(131)", "rev-vdW-DF2": -0.37, "r²SCAN+rVV10": -0.26, "optB88-vdW": -0.42, "RPBE": -0.4}, {"member": "Ti₅Si₃(0001)", "note": "SiIOCH(CH3)2* has no spin in r²SCAN+rVV10, which would make the slab a stronger magnet. Its energy includes rev-vdW-DF2's change with spin less the clean slab's, of -0.01 eV. SiIOCH(CH3)2* had the program's warning on its electronic state: unconfirmed state. SiOCH(CH3)2* has no spin in r²SCAN+rVV10, which would make the slab a stronger magnet. Its energy includes rev-vdW-DF2's change with spin less the clean slab's, of -0.01 eV. SiOCH(CH3)2* had the program's warning on its electronic state: unconfirmed state. I* has no spin in r²SCAN+rVV10, which would make the slab a stronger magnet. Its energy includes rev-vdW-DF2's change with spin less the clean slab's, of -0.03 eV. I* had the program's warning on its electronic state: unconfirmed state.", "rev-vdW-DF2": -0.82, "r²SCAN+rVV10": -0.84, "optB88-vdW": -0.76, "RPBE": -0.73}], "agreement": {"margin": 0.05, "all methods but RPBE": {"on_each_member's_sign": {"agree": 3, "disagree": 0, "too_close_to_tell": 1}, "on_each_pair's_order": {"agree": 5, "disagree": 0, "too_close_to_tell": 1}}, "all methods": {"on_each_member's_sign": {"agree": 3, "disagree": 0, "too_close_to_tell": 1}, "on_each_pair's_order": {"agree": 5, "disagree": 0, "too_close_to_tell": 1}}, "r²SCAN+rVV10 against rev-vdW-DF2": {"on_each_member's_sign": {"agree": 3, "disagree": 0, "too_close_to_tell": 1}, "on_each_pair's_order": {"agree": 5, "disagree": 0, "too_close_to_tell": 1}, "mean_difference": 0.03, "mean_absolute_difference_as_percent_of_the_mean_size": 11.3, "mean_absolute_difference_in_changes_between_members_as_percent_of_their_mean_size": 17.5}, "optB88-vdW against rev-vdW-DF2": {"on_each_member's_sign": {"agree": 3, "disagree": 0, "too_close_to_tell": 1}, "on_each_pair's_order": {"agree": 6, "disagree": 0}, "mean_difference": 0.065, "mean_absolute_difference_as_percent_of_the_mean_size": 18.5, "mean_absolute_difference_in_changes_between_members_as_percent_of_their_mean_size": 21.8}, "RPBE against rev-vdW-DF2": {"on_each_member's_sign": {"agree": 3, "disagree": 0, "too_close_to_tell": 1}, "on_each_pair's_order": {"agree": 6, "disagree": 0}, "mean_difference": 0.065, "mean_absolute_difference_as_percent_of_the_mean_size": 16.4, "mean_absolute_difference_in_changes_between_members_as_percent_of_their_mean_size": 14.7}}}, {"quantity": "the barrier, as the rise from the reactants to the highest of them, the top and the products, in eV", "methods_and_checks": ["Plane-wave PAW DFT. rev-vdW-DF2 made the structures and vibrations, from starts that learned potentials proposed, and r²SCAN+rVV10, optB88-vdW and RPBE are single points on those structures. optB88-vdW is close kin to rev-vdW-DF2, so their agreement shows little, and RPBE has no dispersion, so it binds large fragments too weakly. A star marks what is adsorbed. Each fragment is alone in its cell on a clean face, where a film that grows is crowded and rough. Energies are electronic, with no zero-point energy unless they say so. Against 15 barriers of small molecules on Ru, Rh, Ir and NiAl, derived from measurements (three are those of functionals that match molecular beams, one of them RPBE), the mean absolute error was 0.41 eV (46% of the mean size) in rev-vdW-DF2, 0.50 (55%) in r²SCAN+rVV10, 0.35 (39%) in optB88-vdW and 0.16 (18%) in RPBE. On average rev-vdW-DF2 put the 7 from the gas 0.56 eV (77%) too low, the 5 splittings on the surface 0.29 eV (31%) too low and the 3 recombinations 0.28 eV (22%) too high. In rev-vdW-DF2, 29 differences between them of over 0.2 eV (0.87 on average) were 58% off, and 86% had the right sign. So rev-vdW-DF2 missed our pass mark (0.2 eV and 25%, with differences under 50% off and 85% right in sign). RPBE met it. Trends between faces are barely tested. No measured case had a halogen, a precursor or a large ligand, or was on Mo or a silicide."], "members": [{"member": "C49-TiSi₂(021)", "note": "On the lowest proposed path DFT found no saddle, and its start relaxed straight to the products. The top moves an atom of the slab by 1.14 Å, so it doesn't simply lie on the face as that was cut.", "rev-vdW-DF2": 0.01, "r²SCAN+rVV10": 0.07, "optB88-vdW": 0.08, "RPBE": 0.26}, {"member": "C54-TiSi₂(111)", "note": "On the lowest proposed path DFT found no saddle, and its start relaxed straight to the products. ", "r²SCAN+rVV10": 0.45, "optB88-vdW": 0.41, "RPBE": 0.6}, {"member": "C54-TiSi₂(131)", "rev-vdW-DF2": 0.02, "r²SCAN+rVV10": 0.07, "optB88-vdW": 0.0, "RPBE": 0.0}, {"member": "Ti₅Si₃(0001)", "note": "SiIOCH(CH3)2* has no spin in r²SCAN+rVV10, which would make the slab a stronger magnet. Its energy includes rev-vdW-DF2's change with spin less the clean slab's, of -0.01 eV. SiIOCH(CH3)2* had the program's warning on its electronic state: unconfirmed state. SiOCH(CH3)2* has no spin in r²SCAN+rVV10, which would make the slab a stronger magnet. Its energy includes rev-vdW-DF2's change with spin less the clean slab's, of -0.01 eV. SiOCH(CH3)2* had the program's warning on its electronic state: unconfirmed state. I* has no spin in r²SCAN+rVV10, which would make the slab a stronger magnet. Its energy includes rev-vdW-DF2's change with spin less the clean slab's, of -0.03 eV. I* had the program's warning on its electronic state: unconfirmed state. The top has no spin in r²SCAN+rVV10, which would make the slab a stronger magnet. Its energy includes rev-vdW-DF2's change with spin less the clean slab's, of 0.00 eV. The top had the program's warning on its electronic state: unconfirmed state.", "rev-vdW-DF2": 0.8, "r²SCAN+rVV10": 0.87, "optB88-vdW": 0.86, "RPBE": 0.71}]}]}